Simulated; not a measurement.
{"formula": "La3Cu3Au2", "space_group": "Cmcm", "property": "plasma frequency and Fermi velocity", "method": {"name": "r²SCAN", "program": "The DFT code and BoltzTraP2 26.3.1", "known_error": "In our tests on 28 metals, its plasma frequencies missed the measured ones by 13% in the median and were mostly too high, most of all in the magnets Fe and FeSn, at 1.7 and 2.6 times the measured."}, "notes": ["BoltzTraP2 interpolated the bands from 1730 irreducible k-points. The sums over the Fermi surface are at 300 K, without spin–orbit coupling. The plasma frequency is Drude's, unscreened. All electrons are taken to have one mean free path λ, which isn't calculated. Correlations that make electrons heavier are left out."], "values": {"plasma_frequency_eV": 2.97, "rms_fermi_velocity_1e5_m_per_s": 3.25, "resistivity_times_mean_free_path_1e-16_ohm_m2": 19.4, "lowest_plasma_frequency_eV": 2.37, "highest_plasma_frequency_eV": 3.59, "resistivity_times_mean_free_path_along_best_axis_1e-16_ohm_m2": 14.1, "resistivity_times_mean_free_path_along_worst_axis_1e-16_ohm_m2": 28.5}, "structure": {"cell": {"a": 4.425, "b": 10.763, "c": 15.682}, "sites": [["La", "4c", 0, 0.1152, 0.25], ["La", "8f", 0, 0.3867, 0.092], ["Cu", "4c", 0, 0.8291, 0.25], ["Cu", "8f", 0, 0.0903, 0.0469], ["Au", "8f", 0, 0.318, 0.612]], "relaxed_in": "r²SCAN", "starting_structure": "a calculated one from the Alexandria database"}, "ground_state": {"method": "r²SCAN", "program": "dft", "energy_above_hull_meV_per_atom": 48, "magnetic_order": "none"}, "notes_on_the_results": {"notes": ["The plasma frequency is 3.59 eV along a, 2.83 along c and 2.37 along b, with a root mean square of 2.97. On their own k-mesh, these sums have 0.74 states per eV and atom at the Fermi level.", "The resistivity times λ is 14.1 × 10⁻¹⁶ Ω m² along a, 20.7 along c and 28.5 along b, with a harmonic mean of 19.4."]}, "run_times": {"this_property": ["r²SCAN single point with band energies, 12 runs (16 atoms, 120 k-points): from 30 s (bands at 353 k-points) to 2.5 min (bands at 576 k-points) on 16 vCPUs, summing to 18 min.", "BoltzTraP2, band interpolation and Boltzmann transport, 5 runs (16 atoms): from 2 s (12 bands, 134 irreducible k-points) to 16 s (12 bands, 1,730 irreducible k-points) on 4 vCPUs (Intel Xeon), summing to 29 s.", "Together these used 4.8 vCPU-hours."]}}